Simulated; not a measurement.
{"material": "amorphous SiO₂/largely crystalline HfO₂ with an oxide layer of 50% C and 50% Gd", "family": "dipole layers between amorphous silica and largely crystalline hafnia", "design": {"dopant": "Gd", "codopant": "C", "share": 50}, "added_cations_1e14_per_cm2": {"C": 3.63, "Gd": 3.63}, "method": "Learned potentials made this structure. NEP89 quenched the two films, and PET-MAD relaxed them, and then, with every mass set to 25 u, melted the middle of the stack at 5000 K, held it at 3200 K for 4.5 ps, cooled it to 1400 K in 9 ps and then to 100 K, and relaxed it. r²SCAN in VASP at 420 eV (PAW, Γ point, dipole correction) then relaxed it for up to 12 steps, towards 0.12 eV/Å. Atoms tagged 0 stayed where the potentials put them, and those tagged 2 moved as one body. A threshold shift is the vacuum step of a blank, which is the same stack with a layer of HfO₂, less this stack's. The learned potential is poor for open 4f shells, so it melted Y in place of Gd, and only the DFT relaxation tells the two apart. There Gd is trivalent, with its 4f electrons held in the core, so their levels are left out of the gap. In trials with C alone, no chain of bonds joined the silica to the hafnia in 12 of 16 cells. The shift of such a cell is that of two separate faces with the oxide between them, and not of a bonded gate stack. About half of the carbon was free CO₂. Our DFT code has no PAW file of Eu, Gd or Yb with 4f in the core, so VASP calculated these cells. The undoped ones are our DFT code's.", "check_against_measurements": "This method missed its check: for six elements, differences between mean shifts were 0.32 V off, where 0.25 was allowed and predicting no change gives 0.44. That supports a large change's direction, and not its size. The other quantities are unchecked. No measured shift was compared for C. Measured with Gd alone, in other stacks: about −0.35 V from a cap of unknown dose, though +0.11 V without the gate's silicon overlayer (Caraveo-Frescas et al., Applied Physics Letters, 2012).", "limits": "There is no silicon channel, gate metal or fixed charge, and the layer was put at the interface by hand. The potentials have no explicit long-range electrostatics. PET-MAD's energies favour large dipoles more than r²SCAN's do, so it probably exaggerates differences between layers. The slab's free faces can set its gap. The melt's height is fixed by an assumed volume for each oxide, which the added thickness mostly repeats.", "note": "This is one small glass. Its step scatters from glass to glass by 0.6 to 1.2 V, depending on the layer, so only the mean of many is a prediction. A state's shares are of its weight inside VASP's PAW spheres, and another division would give other shares.", "zero_of_the_shifts": "The blank only adds HfO₂ to HfO₂, which should shift nothing, yet its vacuum step lies 0.26 ± 0.05 V from that of the stack with no layer, for an unknown cause. So the zero of these shifts is unsure by about that much, and those from the blank were mostly more negative than the measured ones.", "threshold_shift_of_all_cells_V": {"mean": -0.53, "standard_error": 0.09, "cells": 125, "mean_from_the_stack_with_no_layer": -0.276}, "r2SCAN": {"vacuum_step_hafnia_less_silica_eV": -1.504, "slab_gap_eV": 4.266, "highest_filled_state_shares": {"O": 0.88, "Si": 0.0, "Hf": 0.11, "C": 0.0, "Gd": 0.0}, "lowest_empty_state_shares": {"O": 0.14, "Si": 0.0, "Hf": 0.85, "C": 0.0, "Gd": 0.0}, "threshold_shift_V": 0.478, "largest_force_left_eV_per_angstrom": 0.213, "dopants": {"C": {"effective_coordination_number": 2.46, "oxygen_bond_angstrom": 1.229, "share_of_its_oxygens_on_Si": 0.0, "share_of_its_oxygens_on_Hf": 0.4}, "Gd": {"effective_coordination_number": 5.23, "oxygen_bond_angstrom": 2.296, "share_of_its_oxygens_on_Si": 0.47, "share_of_its_oxygens_on_Hf": 0.35}}, "Si_O_Si_bridges": 45, "oxygens_on_one_Si": 6, "O_O_bonds": 0}, "structure_from_the_learned_potentials": {"cell_angstrom": [10.5, 10.5, 30.0], "elements": "O Si O Si O O O O O O Si O Si O O O O Si O Si O O O Si O O Si O O O O Si Si Si O O Si O Si O O O O O O O Si Si Si O Si O Si Si O Si O O O O Si O Si Si O O O O O O Si O O Hf O O O O O O O Hf O O Hf O O Hf Hf Hf Hf O O O O O Hf O O O O O Hf O Hf Hf Hf O Hf O Hf Hf O O O Hf O Hf Hf O O O O Hf O O O O O O Hf O O Hf O O Hf O O Hf Hf O O O O C O O O Gd C O O O O O O C O Gd O Gd O O C Gd", "tags": "1000110001011011010110111001100111110001110011100010011110000100000001001121121222111222111222112121122121211221121121122122122221122211211222111111111111111111111111", "positions_angstrom": [[1.619, 3.344, 10.242], [8.499, 0.38, 6.59], [6.005, 5.307, 8.182], [9.253, 5.872, 7.125], [4.675, 0.998, 14.215], [6.826, 3.687, 10.198], [2.183, 1.842, 8.371], [8.112, 10.235, 8.033], [0.698, 2.908, 6.451], [6.23, 8.932, 9.334], [9.8, 2.844, 7.298], [9.865, 6.02, 11.15], [1.026, 1.969, 9.492], [5.594, 0.103, 7.564], [2.671, 3.327, 14.668], [3.314, 3.64, 12.206], [1.512, 9.627, 8.04], [6.383, 8.274, 10.79], [10.091, 1.973, 8.634], [9.25, 7.187, 10.13], [4.247, 3.987, 9.739], [7.318, 10.379, 5.578], [6.684, 0.922, 9.943], [2.978, 4.218, 10.69], [6.515, 9.586, 11.829], [7.854, 5.862, 6.293], [1.434, 7.113, 6.276], [0.424, 10.074, 12.756], [2.862, 8.325, 9.98], [1.994, 0.681, 6.01], [9.397, 4.352, 7.664], [10.311, 10.073, 11.186], [0.616, 0.866, 13.849], [2.025, 3.312, 13.181], [9.292, 5.152, 13.92], [5.093, 7.354, 11.101], [5.011, 2.874, 6.375], [5.503, 6.865, 6.075], [4.252, 7.87, 6.083], [7.751, 7.413, 10.734], [3.0, 8.033, 12.514], [0.81, 0.639, 10.426], [9.069, 6.907, 8.389], [4.816, 9.271, 5.367], [10.134, 8.591, 10.465], [2.83, 5.838, 10.848], [7.2, 3.442, 11.782], [2.5, 8.381, 8.431], [2.096, 2.129, 6.766], [8.59, 2.023, 6.568], [3.443, 7.332, 11.153], [5.71, 4.23, 5.794], [5.738, 3.947, 9.059], [9.797, 4.884, 12.411], [8.81, 3.708, 11.829], [7.26, 0.501, 11.408], [0.828, 4.296, 12.712], [1.685, 7.072, 7.895], [0.053, 6.23, 6.157], [9.991, 10.393, 6.284], [1.025, 9.971, 6.509], [6.973, 1.842, 12.247], [6.66, 10.376, 8.746], [6.28, 5.552, 6.581], [3.852, 8.416, 7.55], [5.303, 1.534, 5.493], [3.381, 3.003, 6.341], [5.571, 2.79, 7.92], [1.128, 8.597, 5.681], [1.627, 1.75, 12.863], [5.718, 0.02, 5.941], [2.946, 6.941, 5.59], [8.268, 3.214, 17.445], [6.521, 2.007, 17.031], [6.367, 9.222, 22.813], [6.278, 5.396, 19.048], [9.824, 5.124, 18.986], [6.364, 3.976, 22.814], [4.688, 2.698, 16.606], [8.117, 3.65, 24.625], [8.116, 8.901, 24.626], [4.614, 5.09, 23.108], [2.898, 5.416, 18.96], [1.072, 5.387, 20.959], [9.804, 1.381, 20.579], [9.865, 9.224, 22.81], [1.123, 1.207, 24.573], [8.115, 10.338, 23.1], [1.206, 4.148, 18.989], [2.971, 1.383, 20.412], [7.941, 4.18, 19.185], [9.868, 1.249, 22.619], [4.617, 1.207, 24.572], [2.863, 3.977, 22.815], [9.883, 0.073, 19.067], [1.258, 7.87, 20.167], [4.617, 10.337, 23.101], [4.618, 0.214, 20.859], [1.114, 3.647, 24.633], [0.501, 8.782, 17.21], [4.568, 5.324, 21.013], [6.366, 6.5, 22.623], [2.865, 7.753, 24.205], [8.17, 5.363, 20.949], [2.865, 2.5, 24.2], [4.566, 4.125, 19.412], [9.866, 2.503, 24.201], [4.581, 2.682, 20.812], [1.116, 9.577, 19.122], [1.111, 8.9, 24.627], [1.116, 5.088, 23.107], [9.815, 6.594, 20.48], [6.449, 8.169, 18.885], [2.868, 1.254, 22.613], [7.99, 0.092, 20.95], [2.898, 6.705, 20.571], [4.611, 3.648, 24.629], [6.279, 6.95, 20.433], [7.927, 9.328, 19.156], [9.869, 3.972, 22.814], [8.109, 1.21, 24.57], [6.155, 2.905, 18.914], [1.122, 6.46, 24.577], [1.114, 10.34, 23.1], [9.564, 7.89, 18.653], [2.87, 6.503, 22.62], [2.864, 9.228, 22.818], [9.865, 6.499, 22.623], [8.118, 6.459, 24.578], [3.587, 7.383, 16.811], [6.29, 1.394, 20.444], [6.364, 1.25, 22.614], [4.617, 8.897, 24.626], [6.367, 7.751, 24.205], [1.361, 7.209, 14.803], [2.989, 2.869, 18.859], [9.866, 7.756, 24.202], [4.461, 7.822, 20.565], [8.196, 7.902, 20.719], [6.364, 2.502, 24.198], [8.118, 5.089, 23.105], [4.616, 6.457, 24.582], [1.207, 0.11, 20.955], [8.222, 2.621, 20.428], [0.902, 3.419, 17.175], [9.779, 8.572, 17.519], [2.544, 0.323, 18.636], [9.702, 7.996, 14.504], [6.837, 0.532, 18.628], [5.094, 3.343, 14.333], [0.272, 7.59, 14.652], [4.588, 5.745, 15.514], [8.843, 0.221, 11.319], [7.023, 2.856, 15.25], [6.257, 4.242, 12.775], [0.839, 2.607, 20.226], [8.763, 9.109, 17.041], [5.173, 0.042, 14.996], [6.029, 0.281, 15.892], [9.113, 3.497, 15.355], [9.938, 1.736, 14.437], [2.53, 2.095, 16.645], [1.685, 0.32, 14.971], [4.69, 9.378, 14.813], [4.086, 6.579, 16.159], [3.044, 9.897, 13.446]]}, "structure_after_r2SCAN": {"cell_angstrom": [10.5, 10.5, 30.0], "elements": "O Si O Si O O O O O O Si O Si O O O O Si O Si O O O Si O O Si O O O O Si Si Si O O Si O Si O O O O O O O Si Si Si O Si O Si Si O Si O O O O Si O Si Si O O O O O O Si O O Hf O O O O O O O Hf O O Hf O O Hf Hf Hf Hf O O O O O Hf O O O O O Hf O Hf Hf Hf O Hf O Hf Hf O O O Hf O Hf Hf O O O O Hf O O O O O O Hf O O Hf O O Hf O O Hf Hf O O O O C O O O Gd C O O O O O O C O Gd O Gd O O C Gd", "tags": "1000110001011011010110111001100111110001110011100010011110000100000001001121121222111222111222112121122121211221121121122122122221122211211222111111111111111111111111", "positions_angstrom": [[1.574, 3.371, 10.168], [8.499, 0.38, 6.59], [6.005, 5.307, 8.182], [9.253, 5.872, 7.125], [4.395, 1.002, 13.825], [6.898, 3.663, 10.1], [2.183, 1.842, 8.371], [8.112, 10.235, 8.033], [0.698, 2.908, 6.451], [6.217, 8.94, 9.336], [9.8, 2.844, 7.298], [9.795, 6.073, 11.054], [1.014, 1.964, 9.473], [5.594, 0.103, 7.564], [2.379, 3.477, 14.514], [3.167, 3.619, 12.13], [1.512, 9.627, 8.04], [6.343, 8.304, 10.806], [10.091, 1.973, 8.634], [9.18, 7.236, 10.074], [4.264, 3.946, 9.756], [7.318, 10.379, 5.578], [6.597, 0.944, 9.919], [2.941, 4.215, 10.606], [6.481, 9.627, 11.82], [7.854, 5.862, 6.293], [1.434, 7.113, 6.276], [0.257, 10.108, 12.68], [2.845, 8.344, 9.989], [1.994, 0.681, 6.01], [9.397, 4.352, 7.664], [10.206, 10.117, 11.092], [0.373, 0.939, 13.737], [1.789, 3.399, 13.033], [9.161, 5.353, 13.812], [5.052, 7.388, 11.119], [5.011, 2.874, 6.375], [5.503, 6.865, 6.075], [4.252, 7.87, 6.083], [7.704, 7.44, 10.732], [2.886, 7.863, 12.524], [0.799, 0.622, 10.385], [9.069, 6.907, 8.389], [4.816, 9.271, 5.367], [10.049, 8.642, 10.392], [2.822, 5.827, 10.735], [7.141, 3.487, 11.709], [2.5, 8.381, 8.431], [2.096, 2.129, 6.766], [8.59, 2.023, 6.568], [3.409, 7.299, 11.132], [5.71, 4.23, 5.794], [5.738, 3.947, 9.059], [9.674, 5.01, 12.331], [8.738, 3.757, 11.843], [7.183, 0.554, 11.386], [0.704, 4.462, 12.557], [1.685, 7.072, 7.895], [0.053, 6.23, 6.157], [9.991, 10.393, 6.284], [1.025, 9.971, 6.509], [6.895, 1.902, 12.213], [6.66, 10.376, 8.746], [6.28, 5.552, 6.581], [3.852, 8.416, 7.55], [5.303, 1.534, 5.493], [3.381, 3.003, 6.341], [5.571, 2.79, 7.92], [1.128, 8.597, 5.681], [1.302, 1.873, 12.732], [5.718, 0.02, 5.941], [2.946, 6.941, 5.59], [7.864, 3.235, 17.278], [6.114, 2.154, 16.709], [5.701, 9.472, 22.32], [5.65, 5.608, 18.591], [9.186, 5.361, 18.531], [5.699, 4.225, 22.322], [4.269, 2.729, 16.275], [7.452, 3.899, 24.133], [7.451, 9.151, 24.134], [3.949, 5.34, 22.615], [2.257, 5.63, 18.481], [0.427, 5.623, 20.474], [9.126, 1.611, 20.101], [9.2, 9.473, 22.317], [0.458, 1.457, 24.08], [7.45, 10.588, 22.607], [0.558, 4.382, 18.529], [2.342, 1.609, 19.976], [7.321, 4.385, 18.821], [9.203, 1.499, 22.126], [3.952, 1.457, 24.08], [2.197, 4.226, 22.322], [9.224, 0.27, 18.624], [0.593, 8.099, 19.692], [3.951, 10.587, 22.608], [3.959, 0.449, 20.413], [0.448, 3.897, 24.14], [-0.149, 9.042, 16.782], [3.904, 5.553, 20.528], [5.7, 6.75, 22.131], [2.2, 8.003, 23.712], [7.531, 5.606, 20.49], [2.2, 2.75, 23.707], [3.946, 4.343, 18.949], [9.2, 2.753, 23.708], [3.95, 2.91, 20.347], [0.472, 9.822, 18.68], [0.446, 9.15, 24.134], [0.45, 5.338, 22.615], [9.174, 6.839, 19.993], [5.8, 8.38, 18.403], [2.203, 1.503, 22.12], [7.35, 0.309, 20.494], [2.236, 6.92, 20.078], [3.946, 3.897, 24.136], [5.606, 7.172, 19.937], [7.283, 9.52, 18.706], [9.203, 4.222, 22.321], [7.443, 1.46, 24.078], [5.582, 3.143, 18.522], [0.456, 6.71, 24.084], [0.449, 10.589, 22.607], [8.894, 8.069, 18.167], [2.205, 6.753, 22.128], [2.199, 9.478, 22.325], [9.2, 6.749, 22.13], [7.452, 6.709, 24.086], [3.159, 7.352, 15.951], [5.654, 1.633, 20.014], [5.698, 1.5, 22.122], [3.951, 9.147, 24.134], [5.701, 8.001, 23.712], [0.594, 7.591, 14.316], [2.345, 3.104, 18.468], [9.2, 8.005, 23.71], [3.792, 8.033, 20.047], [7.543, 8.121, 20.243], [5.698, 2.752, 23.705], [7.452, 5.339, 22.613], [3.95, 6.706, 24.09], [0.537, 0.359, 20.486], [7.547, 2.854, 20.104], [0.299, 3.616, 16.731], [9.122, 8.803, 17.066], [1.925, 0.536, 18.225], [8.879, 8.248, 13.962], [6.202, 0.721, 18.258], [4.81, 3.373, 13.981], [-0.526, 7.888, 14.138], [4.423, 5.762, 14.794], [8.769, 0.315, 11.209], [6.717, 3.06, 15.024], [6.101, 4.352, 12.527], [0.125, 2.85, 19.728], [8.1, 9.36, 16.597], [4.955, 0.122, 14.66], [5.843, 0.462, 15.492], [8.897, 3.62, 15.227], [9.678, 1.754, 14.363], [2.072, 2.204, 16.344], [1.468, 0.412, 14.835], [4.496, 9.427, 14.597], [3.784, 6.569, 15.367], [2.751, 9.821, 13.304]]}, "run_times": ["melt and quench of 2 cells with the learned potential PET-MAD, 64 runs (166 atoms): 3,452 to 7,091 s each on 4 vCPUs (AMD EPYC).", "r²SCAN relaxation in VASP, 126 runs (166 atoms): 1,033 to 8,499 s each on 16 vCPUs (AMD EPYC, Intel Xeon).", "HSE06 single point in VASP, 4 runs (166 atoms): 1,476 to 3,916 s each on 16 vCPUs (AMD EPYC)."]}